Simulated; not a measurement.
{"formula": "Sr6MnIn(BO3)6", "space_group": "P-1", "property": "lattice thermal conductivity", "of": {"temperature_K": 600}, "method": {"name": "the phonons' Boltzmann equation with three-phonon, four-phonon and isotope scattering but none by spins, and wave-like tunnelling between branches, on forces from r²SCAN+U", "program": "The DFT code, phono3py 4.13 and FourPhonon 1.3, with our own scripts for the force constants", "known_error": "In our test of r²SCAN near 300 K on 7 crystals with such strongly damped phonons, it was typically a factor of 1.4 from the measured value, and mostly too low. None of those was a metal or a magnet, or held hydrogen."}, "notes": ["The crystal is taken as perfectly ordered, and any mixing of its elements on one kind of site, as in a solid solution, would usually lower the conductivity, and greatly if their masses differ widely.", "The conductivity is a mean over directions, for the perfect lattice as it is at 0 K, whether or not that survives to this temperature.", "The force constants were fitted to the forces in 142 randomly displaced supercells, with Born charges found by perturbation theory with PBEsol+U, on the crystal as relaxed in that, with a U of 3.9 eV on Mn.", "The forces are those of the ferromagnetic state that was calculated, at 0 K. Heat that the spins carry is left out, and so is their scattering of phonons. That scattering would lower the lattice's part, above all where the spins are disordered. In our test at 300 K, MnF₂, MnO and MnTe, and NiO and Fe₂O₃ with a U, came out at 0.7 to 1.4 times their measured conductivities, but Cr₂O₃ at 3.4 times.", "The strongest bonds set the cubic forces' share, which says little of a loosely held atom.", "The carriers' medians are weighted by the heat that each mode carries, and that of the free path needn't be the product of the other two. These medians follow whichever modes still carry the heat, so more scattering can raise them.", "Branches are counted from the lowest at each wavevector.", "The phonons' mesh has 125 wavevectors, and a listed mode's share of the heat is that of all its equivalent wavevectors together. The modes nearest Γ also stand for the longer waves that the mesh misses, so their shares, and those of the lowest frequencies, depend on the mesh.", "Tunnelling between branches is in the conductivity, and is left out of the shares of the heat and of the medians.", "The grains' walls are taken to scatter every phonon. The values by axis within one grain have the bulk crystal's tunnelling.", "An element's sites are numbered in the order in which the structure lists them.", "The heat capacity and the diffusivity too are the vibrations' alone.", "Wavevectors q are in the reciprocal axes of the conventional cell.", "The remaining notes are on the crystal's structure and ground state.", "In our tests on oxides, the gap in r²SCAN with a U missed measured ones by 0.5 eV on average, and was about as often too wide as too narrow.", "r²SCAN+U can choose the wrong magnetic order, or give one to a crystal that really has none.", "With a U, an order of the d orbitals can distort a crystal far more than it really does."], "caution": "Some of these results are doubtful; see the notes after them.", "values": {"conductivity_W_per_m_K": 1.5, "conductivity_by_axis_W_per_m_K": {"a": 1.5, "b": 1.4, "c": 1.3}, "principal_conductivities_W_per_m_K": [1.3, 1.4, 1.6], "isotopically_pure_conductivity_W_per_m_K": 1.5, "conductivity_in_100_nm_grains_W_per_m_K": 1.3, "conductivity_by_axis_within_one_100_nm_grain_W_per_m_K": {"a": 1.3, "b": 1.3, "c": 1.2}, "frequency_below_which_heat_is_carried_in_100_nm_grains_cm-1": {"50%": 59, "90%": 162}, "percent_of_heat_by_the_lowest_three_branches_in_100_nm_grains": 79, "lattice_thermal_diffusivity_mm2_per_s": 0.49, "isochoric_heat_capacity_MJ_per_m3_K": 2.97, "heat_carriers": {"median_free_path_nm": 14, "median_speed_km_per_s": 3.1, "median_lifetime_ps": 2.8, "percent_of_heat_capacity_that_carries_half_the_heat": 0.42}, "frequency_below_which_heat_is_carried_cm-1": {"50%": 59, "90%": 148}, "percent_of_heat_by_frequency_cm-1": {"0 to 50": 38, "50 to 100": 46, "100 to 150": 6, "150 to 200": 3, "200 to 250": 2, "250 to 300": 2, "over 300": 4}, "percent_of_heat_by_branch": {"1": 30, "2": 31, "3": 21, "4": 1, "5": 1, "6": 1, "7 to 96": 16}, "modes_that_carry_the_most_heat": [{"branch": 3, "at": "q = (0, 0, 1/5)", "equivalent_wavevectors": 2, "frequency_cm-1": 57, "speed_km_per_s": 5.7, "lifetime_ps": 3.2, "percent_of_heat": 3.4}, {"branch": 3, "at": "q = (1/5, 0, 0)", "equivalent_wavevectors": 2, "frequency_cm-1": 60, "speed_km_per_s": 5.8, "lifetime_ps": 2.8, "percent_of_heat": 3.1}, {"branch": 2, "at": "q = (1/5, −1/5, 0)", "equivalent_wavevectors": 2, "frequency_cm-1": 36, "speed_km_per_s": 3.4, "lifetime_ps": 7.5, "percent_of_heat": 3.0}, {"branch": 2, "at": "q = (1/5, 0, 0)", "equivalent_wavevectors": 2, "frequency_cm-1": 34, "speed_km_per_s": 3.4, "lifetime_ps": 7.9, "percent_of_heat": 3.0}, {"branch": 3, "at": "q = (0, 1/5, 0)", "equivalent_wavevectors": 2, "frequency_cm-1": 59, "speed_km_per_s": 5.7, "lifetime_ps": 2.7, "percent_of_heat": 3.0}, {"branch": 3, "at": "q = (0, 1/5, −1/5)", "equivalent_wavevectors": 2, "frequency_cm-1": 61, "speed_km_per_s": 5.2, "lifetime_ps": 2.9, "percent_of_heat": 2.7}, {"branch": 3, "at": "q = (1/5, 0, −1/5)", "equivalent_wavevectors": 2, "frequency_cm-1": 60, "speed_km_per_s": 5.0, "lifetime_ps": 3.1, "percent_of_heat": 2.7}, {"branch": 1, "at": "q = (0, 1/5, 0)", "equivalent_wavevectors": 2, "frequency_cm-1": 30, "speed_km_per_s": 3.2, "lifetime_ps": 7.7, "percent_of_heat": 2.6}], "heat_capacity_weighted_anharmonic_linewidth_percent_of_frequency": 5.2, "cubic_forces_at_classical_thermal_displacements_percent_of_harmonic": 20, "four_phonon_percent_of_heat_carrying_phonons_scattering": 11, "tunnelling_percent_of_conductivity": 37}, "structure": {"cell": {"a": 7.573, "b": 7.585, "c": 7.714, "alpha": 104.63, "beta": 105.54, "gamma": 105.32}, "sites": [["Sr", "2i", 0.153, 0.6695, 0.7624], ["Sr", "2i", 0.2328, 0.8482, 0.337], ["Sr", "2i", 0.3344, 0.2384, 0.8448], ["Mn", "1a", 0, 0, 0], ["In", "1h", 0.5, 0.5, 0.5], ["B", "2i", 0.1266, 0.2057, 0.4603], ["B", "2i", 0.2075, 0.4508, 0.1286], ["B", "2i", 0.449, 0.1309, 0.2064], ["O", "2i", 0.0034, 0.9372, 0.7089], ["O", "2i", 0.0625, 0.3142, 0.5825], ["O", "2i", 0.0713, 0.2679, 0.0044], ["O", "2i", 0.2275, 0.5081, 0.3205], ["O", "2i", 0.268, 0.0029, 0.0684], ["O", "2i", 0.2998, 0.5743, 0.0537], ["O", "2i", 0.3255, 0.2291, 0.5123], ["O", "2i", 0.4282, 0.9436, 0.6982], ["O", "2i", 0.4933, 0.6734, 0.7718]], "relaxed_in": "r²SCAN+U (U = 1.7 eV on Mn)", "starting_structure": "a calculated one from the Materials Cloud three-dimensional crystals database, as copied in the data set Massive Atomic Diversity"}, "ground_state": {"method": "r²SCAN+U", "program": "dft", "energy_above_hull_meV_per_atom": 0, "magnetic_order": "ferromagnetic", "kind_of_order_is_decided_in_this_method": false}, "notes_on_the_results": {"notes": ["The direction of the lowest principal value lies 10° from c.", "The conductivity would be 9% higher without four-phonon scattering, and unchanged in the relaxation-time approximation.", "Our own correction for the longest sound waves, which phono3py's mesh samples poorly, gives 14% of the conductivity.", "Tunnelling isn't calculated again for the mean values without four-phonon scattering, with one isotope of each element and in grains, but is held at 0.53 W/(m K).", "By the fitted force constants, the lowest optical mode at Γ is 98 cm⁻¹, with 94% of its kinetic energy on Sr (54% on Sr2 and 38% on Sr1); and the lowest mode of the waves that double the cell, at q = (0, 1/2, 0), is 65 cm⁻¹, with 68% of its kinetic energy on Sr (34% on Sr2 and 20% on Sr3) and 20% on O.", "At 600 K its phonons are strongly damped. Heat then also shifts their frequencies, which is left out, and can change the value by a third or more.", "A separate calculation of its harmonic spectrum, by frozen waves, found no imaginary mode at its own wavevectors.", "The remaining notes are on the crystal's structure and ground state.", "The crystal's relaxation began in space group R-3 with 32 atoms in the primitive cell, and didn't keep that symmetry.", "The magnetic order is undecided, since the lowest states are too close to rank with confidence. The spins lie 7.6 Å or more apart and hardly couple, so they would be paramagnetic at all but the lowest temperatures.", "The gap depends on the order: in r²SCAN+U and on the same k-points, another state, with opposed spins and no net moment, has a gap that is 0.07 eV wider."]}, "run_times": {"this_property": ["Drawing of randomly displaced supercells: 7 s on 4 vCPUs (Intel Xeon).", "r²SCAN+U single point, 146 runs (spin-polarised): from 30 s (128 atoms, 4 k-points) to 6.4 min (160 atoms, 2×2×2 k-mesh) on 16 vCPUs, summing to 3.4 h.", "PBEsol+U single point, 2 runs (32 atoms, 3×3×3 k-mesh, spin-polarised): 16 to 18 s each on 16 vCPUs (AMD EPYC).", "PBEsol+U search for the lowest filling of the orbitals (32 atoms, 8 k-points, spin-polarised, light settings): 13 s on 4 vCPUs (AMD EPYC).", "PBEsol+U relaxation, 2 runs (32 atoms, spin-polarised): 31 s (3×3×3 k-mesh, 9 steps) and 42 s (120 k-points, 2 steps) on 16 vCPUs (AMD EPYC).", "PBEsol+U single point with band energies, 3 runs (32 atoms, 120 k-points, spin-polarised): from 40 s (bands at 30 k-points) to 66 s (bands at 125 k-points) on 16 vCPUs (AMD EPYC), summing to 2.5 min.", "PBEsol+U DFPT permittivity and Born charges with their ground state (32 atoms, 4×4×4 k-mesh, 4×4×4 k-mesh for the field's response in a reduced basis, spin-polarised): 8.2 min on 16 vCPUs (AMD EPYC).", "phono3py and FourPhonon, phonon Boltzmann transport with three-phonon scattering and randomly sampled four-phonon processes, after a fit of force constants to given forces (32 atoms, 125 three-phonon q-points): 26 min on 32 vCPUs (Intel Xeon).", "Together these used 72 vCPU-hours."]}}